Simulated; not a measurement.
{"formula": "CaTi4O9", "space_group": "P4/n", "property": "lattice thermal conductivity", "of": {"temperature_K": 300}, "method": {"name": "the phonons' Boltzmann equation with three-phonon, four-phonon and isotope scattering, and wave-like tunnelling between branches, on forces from r²SCAN", "program": "The DFT code, phono3py 4.13 and FourPhonon 1.3, with our own scripts for the force constants", "known_error": "In our test of r²SCAN near 300 K on 44 crystals that are bonded in three dimensions, it lay typically 13% above single crystals' measured values and 50% above polycrystals', and one in ten was off by a factor of 2."}, "notes": ["The crystal is taken as perfectly ordered, and any mixing of its elements on one kind of site, as in a solid solution, would usually lower the conductivity, and greatly if their masses differ widely.", "The conductivity is a mean over directions, for the perfect lattice as it is at 0 K, whether or not that survives to this temperature.", "The force constants were fitted to the forces in 50 randomly displaced supercells, with Born charges found by perturbation theory with r²SCAN.", "The strongest bonds set the cubic forces' share, which says little of a loosely held atom.", "The carriers' medians are weighted by the heat that each mode carries, and that of the free path needn't be the product of the other two. These medians follow whichever modes still carry the heat, so more scattering can raise them.", "Branches are counted from the lowest at each wavevector.", "The phonons' mesh has 225 wavevectors, and a listed mode's share of the heat is that of all its equivalent wavevectors together. The modes nearest Γ also stand for the longer waves that the mesh misses, so their shares, and those of the lowest frequencies, depend on the mesh.", "Tunnelling between branches is in the conductivity, and is left out of the shares of the heat and of the medians.", "The grains' walls are taken to scatter every phonon. The values by axis within one grain have the bulk crystal's tunnelling.", "An element's sites are numbered in the order in which the structure lists them.", "Wavevectors q are in the reciprocal axes of the conventional cell.", "The remaining notes are on the crystal's structure and ground state.", "In a wide-gap oxide of Ti, V, Nb, Ta, Mo or W, the gap in r²SCAN is typically 0 to 15% below the measured edge of absorption, by our tests."], "caution": "The crystal's structure or ground state is in some doubt; see the notes after the results.", "structure": {"origin_choice": 2, "cell": {"a": 8.44, "c": 4.784}, "sites": [["Ca", "2c", 0.25, 0.25, 0.3318], ["Ti", "8g", 0.0384, 0.657, 0.1445], ["O", "2a", 0.25, 0.75, 0], ["O", "8g", -0.0028, 0.3235, 0.515], ["O", "8g", 0.0434, 0.1452, 0.0067]], "relaxed_in": "r²SCAN", "starting_structure": "a calculated one from the Materials Project"}, "values": {"conductivity_W_per_m_K": 5.5, "conductivity_by_axis_W_per_m_K": {"a": 6.2, "b": 6.2, "c": 4.1}, "isotopically_pure_conductivity_W_per_m_K": 5.5, "conductivity_in_100_nm_grains_W_per_m_K": 4.2, "conductivity_by_axis_within_one_100_nm_grain_W_per_m_K": {"a": 4.7, "b": 4.7, "c": 3.2}, "frequency_below_which_heat_is_carried_in_100_nm_grains_cm-1": {"50%": 92, "90%": 408}, "percent_of_heat_by_the_lowest_three_branches_in_100_nm_grains": 53, "lattice_thermal_diffusivity_mm2_per_s": 2.2, "isochoric_heat_capacity_MJ_per_m3_K": 2.5, "heat_carriers": {"median_free_path_nm": 22, "median_speed_km_per_s": 2.8, "median_lifetime_ps": 6.9, "percent_of_heat_capacity_that_carries_half_the_heat": 1.3}, "frequency_below_which_heat_is_carried_cm-1": {"50%": 71, "90%": 334}, "percent_of_heat_by_frequency_cm-1": {"0 to 100": 65, "100 to 200": 17, "200 to 300": 6, "300 to 400": 4, "400 to 500": 2, "500 to 600": 2, "over 600": 4}, "percent_of_heat_by_branch": {"1": 19, "2": 26, "3": 19, "4": 4, "5": 4, "6": 2, "7 to 84": 27}, "modes_that_carry_the_most_heat": [{"branch": 2, "at": "q = (1/5, 0, 0)", "equivalent_wavevectors": 4, "frequency_cm-1": 35, "speed_km_per_s": 4.8, "lifetime_ps": 31, "percent_of_heat": 6.1}, {"branch": 2, "at": "q = (1/5, 0, 1/9)", "equivalent_wavevectors": 8, "frequency_cm-1": 42, "speed_km_per_s": 4.4, "lifetime_ps": 17, "percent_of_heat": 4.7}, {"branch": 2, "at": "q = (1/5, 1/5, 1/9)", "equivalent_wavevectors": 8, "frequency_cm-1": 57, "speed_km_per_s": 4.7, "lifetime_ps": 13, "percent_of_heat": 3.7}, {"branch": 3, "at": "q = (1/5, 0, 1/9)", "equivalent_wavevectors": 8, "frequency_cm-1": 59, "speed_km_per_s": 5.2, "lifetime_ps": 9.3, "percent_of_heat": 3.5}, {"branch": 3, "at": "q = (1/5, 0, 0)", "equivalent_wavevectors": 4, "frequency_cm-1": 53, "speed_km_per_s": 5.7, "lifetime_ps": 13, "percent_of_heat": 3.5}, {"branch": 2, "at": "q = (1/5, 1/5, 0)", "equivalent_wavevectors": 4, "frequency_cm-1": 52, "speed_km_per_s": 5.0, "lifetime_ps": 18, "percent_of_heat": 3.2}, {"branch": 1, "at": "q = (1/5, 0, 1/9)", "equivalent_wavevectors": 8, "frequency_cm-1": 32, "speed_km_per_s": 2.9, "lifetime_ps": 26, "percent_of_heat": 3.0}, {"branch": 1, "at": "q = (1/5, 0, 0)", "equivalent_wavevectors": 4, "frequency_cm-1": 21, "speed_km_per_s": 2.8, "lifetime_ps": 28, "percent_of_heat": 1.8}], "heat_capacity_weighted_anharmonic_linewidth_percent_of_frequency": 1.5, "cubic_forces_at_classical_thermal_displacements_percent_of_harmonic": 15, "four_phonon_percent_of_heat_carrying_phonons_scattering": 5, "tunnelling_percent_of_conductivity": 11}, "ground_state": {"method": "r²SCAN", "program": "dft", "energy_above_hull_meV_per_atom": 114, "magnetic_order": "none"}, "notes_on_the_results": {"notes": ["The conductivity would be 5% higher without four-phonon scattering, and 1% lower in the relaxation-time approximation.", "Our own correction for the longest sound waves, which phono3py's mesh samples poorly, gives 12% of the conductivity.", "Tunnelling isn't calculated again for the mean values without four-phonon scattering, with one isotope of each element and in grains, but is held at 0.60 W/(m K).", "By the fitted force constants, the lowest optical mode at Γ is 122 cm⁻¹, moving the atoms mostly along c, with 41% of its kinetic energy on Ti, 36% on O (19% on O3 and 17% on O2) and 23% on Ca; and the lowest mode of the waves that double the cell, at X, is 56 cm⁻¹, moving the atoms mostly along c, with 51% of its kinetic energy on Ti, 39% on O (18% on O2 and 17% on O3) and 10% on Ca.", "A separate calculation of its harmonic spectrum, by frozen waves, found no imaginary mode at its own wavevectors.", "The remaining notes are on the crystal's structure and ground state.", "Another structure of this formula, one built by analogy in space group Pmmn, lies 83 meV per atom below the crystal."]}, "run_times": {"this_property": ["Drawing of randomly displaced supercells: 2 s on 4 vCPUs (Intel Xeon).", "r²SCAN single point, 54 runs: from 9 s (84 atoms, 3 k-points) to 38 s (140 atoms, 4 k-points) on 16 vCPUs (AMD EPYC), summing to 18 min.", "r²SCAN DFPT permittivity and Born charges with their ground state (28 atoms, 24 k-points, further k-points of its own for the field's response): 18 s on 16 vCPUs (AMD EPYC).", "phono3py and FourPhonon, phonon Boltzmann transport with three-phonon scattering and randomly sampled four-phonon processes, after a fit of force constants to given forces (28 atoms, 225 three-phonon q-points): 4.2 min on 16 vCPUs (AMD EPYC).", "Together these used 6.0 vCPU-hours."]}}